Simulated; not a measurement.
{"formula": "Mg3ZnO4", "space_group": "P4/mmm", "property": "point defect", "of": {"defect": "Al on Zn's site"}, "method": {"name": "r²SCAN supercell at one k-point, searched from several starting structures in PBEsol, corrected for its size, and set against HSE06's band edges", "program": "VASP 6.6.1, with our DFT code for the band edges and the permittivity, and pydefect 0.10.1 for the correction", "known_error": "Twenty donors' levels were 0.15 eV from measured ones on average, but the seven deeper than 0.1 eV were 0.4 off and the worst 1.4; formation energies were 0.5 eV off for Schottky and Frenkel pairs, nearly all in halides, and a like calculation of neutral oxygen vacancies was 0.8 eV off."}, "notes": ["Charges from +1 to −1 were calculated, in a supercell of 96 atoms whose images lie 10.3 Å apart. There, at one mean-value k-point, away from Γ, VASP relaxed ten defect structures with PBEsol, and then, with r²SCAN, the best at each charge that the defect held. A relaxation stops, often at its first step in the second functional, once it is predicted to gain under 4 meV more in the first or 8 meV in the second, and that gain is counted. One that runs out of steps may have up to 50 meV left. The size correction (after Kumagai and Oba) uses a static permittivity of 11.9 to 12.4 by axis.", "The remaining notes are on the crystal's structure and ground state.", "The gap in r²SCAN is typically 20 to 30% too narrow, by our tests."], "caution": "Some of these results are doubtful; see the notes after them.", "values": {"host_band_gap_eV": 4.52, "stable_charges": [1, 0], "transition_levels": [{"charges": "+1/0", "above_valence_band_eV": 4.49, "below_conduction_band_eV": 0.03, "kind": "shallow donor"}], "formation_energy_with_fermi_level_at_valence_band_top_eV": {"+1": -2.39, "0": 2.1}, "formation_energy_with_fermi_level_in_mid_gap_eV": -0.13, "growth_for_these_energies": {"favours_the_defect": "most", "chemical_potentials_from_elements_at_0_K_eV": {"Al": -3.59, "Zn": 0.0}, "in_equilibrium_with": ["the phases into which the crystal would decompose, in its place", "elemental Zn", "solid ZnO from the Materials Project", "solid ZnAl₂O₄ from the Materials Project"]}}, "structure": {"cell": {"a": 2.987, "c": 8.439}, "sites": [["Mg", "1a", 0, 0, 0], ["Mg", "2h", 0.5, 0.5, 0.2505], ["Zn", "1b", 0, 0, 0.5], ["O", "1c", 0.5, 0.5, 0], ["O", "1d", 0.5, 0.5, 0.5], ["O", "2g", 0, 0, 0.2476]], "relaxed_in": "r²SCAN", "starting_structure": "a calculated one from the Alexandria database"}, "ground_state": {"method": "r²SCAN", "program": "our DFT code", "energy_above_hull_meV_per_atom": 24, "magnetic_order": "none"}, "notes_on_the_results": {"notes": ["Aligned by the mean electrostatic potential, HSE06's valence-band top lies 1.00 eV below r²SCAN's, and its conduction-band bottom 0.18 eV above r²SCAN's, whose gap is 3.35 eV with the supercell's settings. Unless it is said below, a deep level stays put while those edges move, so its depth changes by that edge's shift.", "The level (+1/0) is shallow: no deeper state of its electron was found by a search that began in PBEsol, and a hydrogen-like model with a calculated band mass of 0.35 free-electron masses binds it by roughly 0.032 eV.", "At a charge of +1, it has 6 O at 1.94 to 2.00 Å, where Zn had 6 O at 2.12 Å.", "These energies put the crystal 24 meV per atom above its competing phases of other formulas, which is within the functional's error, so it is taken as level with them, which narrows the chemical potentials' range or fixes them.", "At a charge of −1 the extra electrons spread widely from each of the search's usual starting structures that settled in PBEsol, whose conduction band lies too low. So four distorted starting structures were relaxed again at a k-point where that band lies 0.56 eV higher. None gave a settled structure with those electrons localised in the gap. A DX centre isn't ruled out.", "O₂ is taken as no richer than at 1000 K and 1 bar, and all else is at 0 K. With the Fermi level less than 2.39 eV above the valence-band top its energy is below zero, so it would form until it had pushed the Fermi level back.", "Only the nearest neighbours are listed, so longer bonds may be left out. HSE06 often makes so wide a gap too narrow, by a few tenths of an eV or, in the widest, by over 2 eV, so levels may lie further from one edge or both than is given, and one just inside the true gap may be missed. The edges' error also passes into the formation energies of charged states, and of those with a shallow or localised carrier.", "Another form of this crystal is 2 meV per atom lower, so this one may be unstable to a distortion that this supercell can't hold."]}, "run_times": {"this_property": ["Our DFT code, r²SCAN single point (8 atoms, 128 k-points): 5 s on 4 vCPUs (AMD EPYC).", "Our DFT code, HSE06 single point with band energies (8 atoms, 147 k-points, bands at 3 k-points): 23 s on 16 vCPUs (AMD EPYC).", "Our DFT code, r²SCAN single point with band energies (8 atoms, 288 k-points, bands at 4 k-points): 7 s on 4 vCPUs (AMD EPYC).", "Our DFT code, r²SCAN DFPT Γ-point phonons, permittivity and Born charges with their ground state (8 atoms, 128 k-points, further k-points of its own for the field's response): 21 s on 4 vCPUs (AMD EPYC).", "pydefect, finite-size charge corrections, 9 runs: 2 to 3 s each on 4 vCPUs (AMD EPYC), summing to 24 s.", "Its runs, timed or not, include those on the perfect crystal, and any on an element, but not those behind its hull of competing phases."]}}